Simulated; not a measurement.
{"material": "amorphous Sn₀.₉Zr₀.₁O₂ on monolayer MoSe₂", "family": "amorphous insulators on monolayer channels", "design": {"channel": "MoSe2", "host": "Sn", "guest": "Zr", "share": 0.1, "nitrogen": 0}, "what": "one cell of amorphous Sn₀.₉Zr₀.₁O₂", "formula": "Sn33Zr4O74", "method": "Quenched from the melt with the learned potential PET-MAD, which also gave the vibrations, and relaxed with its cell in r²SCAN (our DFT code). The gap with vibrations is from one snapshot, so its difference from the gap at rest is noisy. A gap is at Γ. It passes over one filled level for every 20 anions, and up to as many empty ones that are spread over fewer than ten atoms. The optical permittivity is from r²SCAN in VASP.", "check_against_measurements": {"summary": "This method failed its check, against 20 barriers for holes by photoemission on MoS₂ and WS₂ of one or more layers. A change of insulator was 1.31 eV off (root mean square), where 0.5 was allowed and predicting no change gives 1.28. The values were 1.0 eV off, and the worst, one each of TiO₂ and ZnO, 2.5 eV. Three changes of channel on silica were 0.95 eV off, against 0.57. Six conduction edges by internal photoemission were from 0.4 eV too low to 1.4 eV too high. These figures are from before hydrogen was tethered to the anions in the melt. The channel's gap, which the barrier for electrons subtracts, is unchecked, as are the density, the permittivity and the bonds.", "properties": {}}, "caveats": ["By our own rule, a cell is partly crystallised if its cations' strongest Bragg peak is over half a perfect crystal's. Glassy ones have 0.15 to 0.4 of it, and some lie between.", "The hybrid's gaps of these glasses can miss those of real films by about 2 eV either way. Silica's is 9.9 eV against a measured 8.9 (Afanas'ev and Stesmans, 2000)."], "quench_ps": 14.7, "partly_crystallised": false, "density_g_cm3": 6.033, "optical_permittivity_zz": 4.097, "gap_ev": {"r2scan": 1.799, "hse06": 2.838, "dielectric_dependent_pbe0": 3.516, "dielectric_dependent_pbe0_with_vibrations": 3.422}, "cations": {"Sn": {"anions_around": 5.606, "median_bond_angstrom": 2.057}, "Zr": {"anions_around": 6.5, "median_bond_angstrom": 2.149}}, "largest_force_left_ev_angstrom": 0.026, "structure_from_learned_potential": {"lattice_angstrom": [[11.479, 0.0, 0.0], [0.0, 11.479, 0.0], [0.0, 0.0, 11.479]], "sites_fractional": [["Sn", 0.9471, 0.613, 0.886], ["O", 0.2062, 0.2089, 0.2374], ["O", 0.1327, 0.1793, 0.4861], ["Sn", 0.7495, 0.4614, 0.0144], ["Sn", 0.2353, 0.0468, 0.4688], ["Zr", 0.1781, 0.9025, 0.7201], ["O", 0.3835, 0.0315, 0.3734], ["Sn", 0.7272, 0.1208, 0.8], ["Sn", 0.1088, 0.7529, 0.0904], ["O", 0.2752, 0.4131, 0.9673], ["Sn", 0.794, 0.0241, 0.0676], ["O", 0.1433, 0.0185, 0.8553], ["O", 0.6154, 0.6785, 0.4919], ["Sn", 0.7136, 0.2725, 0.2203], ["Sn", 0.7225, 0.6682, 0.6499], ["Sn", 0.894, 0.6918, 0.438], ["O", 0.4639, 0.3823, 0.8452], ["O", 0.0321, 0.408, 0.5745], ["Sn", 0.5599, 0.424, 0.7064], ["O", 0.2922, 0.0527, 0.6376], ["O", 0.816, 0.3478, 0.6102], ["O", 0.5999, 0.5431, 0.9839], ["O", 0.5941, 0.9043, 0.3217], ["Sn", 0.1709, 0.31, 0.382], ["O", 0.9443, 0.5418, 0.359], ["O", 0.3719, 0.0566, 0.0965], ["Sn", 0.9434, 0.3712, 0.7343], ["O", 0.1671, 0.9473, 0.3372], ["O", 0.2427, 0.506, 0.7519], ["O", 0.3477, 0.18, 0.8443], ["O", 0.3487, 0.2633, 0.3929], ["O", 0.8163, 0.4239, 0.1748], ["O", 0.4442, 0.5292, 0.6092], ["O", 0.6871, 0.5257, 0.7434], ["Zr", 0.46, 0.4296, 0.0166], ["Sn", 0.8918, 0.4085, 0.4634], ["O", 0.5411, 0.8413, 0.9392], ["O", 0.9894, 0.9292, 0.7033], ["O", 0.6235, 0.2471, 0.7242], ["O", 0.011, 0.5381, 0.7419], ["Sn", 0.2021, 0.3231, 0.1031], ["O", 0.8171, 0.1339, 0.6442], ["O", 0.1923, 0.7297, 0.7435], ["O", 0.8376, 0.7149, 0.7801], ["Zr", 0.1451, 0.5524, 0.6074], ["Sn", 0.1631, 0.7782, 0.4157], ["O", 0.4165, 0.5791, 0.1219], ["O", 0.4603, 0.8774, 0.5765], ["O", 0.6299, 0.3431, 0.0727], ["O", 0.276, 0.6736, 0.5128], ["Sn", 0.3308, 0.5806, 0.2746], ["O", 0.5803, 0.3654, 0.5387], ["O", 0.339, 0.9216, 0.8243], ["Sn", 0.2912, 0.0479, 0.9497], ["O", 0.8876, 0.2289, 0.8328], ["O", 0.7022, 0.0425, 0.4872], ["Sn", 0.8505, 0.9743, 0.5765], ["O", 0.8294, 0.1548, 0.1727], ["O", 0.1032, 0.5899, 0.9764], ["O", 0.7744, 0.6988, 0.3038], ["O", 0.4122, 0.6071, 0.8975], ["O", 0.5677, 0.1889, 0.2635], ["O", 0.0067, 0.7786, 0.9269], ["Sn", 0.6898, 0.2201, 0.5433], ["O", 0.0585, 0.9144, 0.13], ["O", 0.0545, 0.6774, 0.5233], ["O", 0.9445, 0.0209, 0.4384], ["O", 0.4496, 0.4834, 0.3473], ["O", 0.2336, 0.4448, 0.4848], ["Sn", 0.993, 0.9579, 0.2866], ["Sn", 0.9917, 0.4742, 0.2069], ["Sn", 0.4312, 0.1454, 0.69], ["Sn", 0.5362, 0.9885, 0.4556], ["O", 0.3862, 0.311, 0.1286], ["O", 0.8228, 0.57, 0.5394], ["Sn", 0.449, 0.6966, 0.5451], ["Zr", 0.3982, 0.1633, 0.2372], ["O", 0.9979, 0.7954, 0.3486], ["Sn", 0.5045, 0.8753, 0.7752], ["O", 0.5577, 0.7257, 0.7062], ["Sn", 0.4105, 0.3942, 0.4889], ["O", 0.4321, 0.715, 0.3544], ["O", 0.9759, 0.658, 0.1597], ["O", 0.8697, 0.4487, 0.8882], ["Sn", 0.2443, 0.6345, 0.8829], ["O", 0.7619, 0.2993, 0.3925], ["O", 0.204, 0.7007, 0.2595], ["Sn", 0.8117, 0.749, 0.1354], ["O", 0.6843, 0.1071, 0.964], ["O", 0.0383, 0.3729, 0.0778], ["O", 0.1043, 0.2904, 0.7916], ["O", 0.5511, 0.0395, 0.7598], ["O", 0.8087, 0.8039, 0.5494], ["O", 0.0032, 0.3383, 0.335], ["O", 0.5159, 0.144, 0.5373], ["Sn", 0.6031, 0.7357, 0.3226], ["O", 0.1781, 0.8943, 0.5471], ["O", 0.8172, 0.624, 0.0118], ["O", 0.3687, 0.3071, 0.6513], ["Sn", 0.2794, 0.3438, 0.8049], ["Sn", 0.8873, 0.8761, 0.8452], ["Sn", 0.5105, 0.6944, 0.0151], ["O", 0.168, 0.1777, 0.004], ["O", 0.758, 0.9475, 0.7511], ["O", 0.8341, 0.9163, 0.2062], ["O", 0.2588, 0.7644, 0.007], ["O", 0.9215, 0.0308, 0.9412], ["O", 0.6251, 0.7258, 0.1467], ["O", 0.1955, 0.4555, 0.2391], ["O", 0.7836, 0.8601, 0.9962], ["Sn", 0.0361, 0.1556, 0.8921]]}, "structure_after_r2scan": {"lattice_angstrom": [[11.287, -0.075, 0.018], [-0.075, 11.65, 0.061], [0.018, 0.061, 11.442]], "sites_fractional": [["Sn", 0.948, 0.6151, 0.8828], ["O", 0.2003, 0.2106, 0.2407], ["O", 0.1339, 0.1786, 0.4932], ["Sn", 0.7512, 0.4623, 0.0164], ["Sn", 0.2308, 0.0451, 0.47], ["Zr", 0.18, 0.9042, 0.7223], ["O", 0.3824, 0.0367, 0.375], ["Sn", 0.7244, 0.1167, 0.7991], ["Sn", 0.1129, 0.7522, 0.0903], ["O", 0.2736, 0.4103, 0.9667], ["Sn", 0.7911, 0.0205, 0.0671], ["O", 0.1427, 0.0246, 0.8523], ["O", 0.6163, 0.6822, 0.4918], ["Sn", 0.7179, 0.2713, 0.218], ["Sn", 0.722, 0.6691, 0.6509], ["Sn", 0.8923, 0.6901, 0.438], ["O", 0.4654, 0.3849, 0.8451], ["O", 0.032, 0.4071, 0.5758], ["Sn", 0.5635, 0.4211, 0.7038], ["O", 0.2941, 0.0512, 0.6373], ["O", 0.8127, 0.3476, 0.613], ["O", 0.6007, 0.5443, 0.993], ["O", 0.5902, 0.9049, 0.3214], ["Sn", 0.1691, 0.3078, 0.3866], ["O", 0.9414, 0.5423, 0.3589], ["O", 0.3705, 0.0622, 0.0979], ["Sn", 0.9417, 0.3728, 0.7371], ["O", 0.1696, 0.9458, 0.3363], ["O", 0.2434, 0.5065, 0.7502], ["O", 0.3484, 0.1832, 0.8439], ["O", 0.3497, 0.2676, 0.3922], ["O", 0.8156, 0.4246, 0.1778], ["O", 0.4485, 0.5277, 0.6065], ["O", 0.6869, 0.5276, 0.7462], ["Zr", 0.4604, 0.4294, 0.0176], ["Sn", 0.889, 0.4109, 0.4654], ["O", 0.5429, 0.8371, 0.9366], ["O", 0.9905, 0.9295, 0.7024], ["O", 0.6193, 0.2444, 0.7253], ["O", 0.0093, 0.5399, 0.7384], ["Sn", 0.1981, 0.3226, 0.1043], ["O", 0.8179, 0.1321, 0.6436], ["O", 0.2005, 0.7343, 0.7451], ["O", 0.8374, 0.716, 0.7803], ["Zr", 0.1462, 0.5514, 0.6054], ["Sn", 0.1646, 0.7782, 0.4169], ["O", 0.4116, 0.5775, 0.1208], ["O", 0.4607, 0.876, 0.5763], ["O", 0.6314, 0.3401, 0.0688], ["O", 0.2758, 0.6731, 0.5167], ["Sn", 0.3294, 0.5801, 0.2752], ["O", 0.5836, 0.3645, 0.5365], ["O", 0.339, 0.9262, 0.8294], ["Sn", 0.2903, 0.0539, 0.9503], ["O", 0.8828, 0.2297, 0.8346], ["O", 0.704, 0.0402, 0.4857], ["Sn", 0.8505, 0.9732, 0.576], ["O", 0.8294, 0.1534, 0.1668], ["O", 0.1029, 0.5895, 0.9747], ["O", 0.773, 0.6991, 0.303], ["O", 0.4152, 0.6043, 0.8946], ["O", 0.5702, 0.189, 0.2645], ["O", 0.0118, 0.7794, 0.9235], ["Sn", 0.6907, 0.2183, 0.5424], ["O", 0.0617, 0.9103, 0.1279], ["O", 0.0539, 0.6753, 0.5224], ["O", 0.9508, 0.0166, 0.4382], ["O", 0.4532, 0.4855, 0.3434], ["O", 0.2338, 0.4467, 0.4806], ["Sn", 0.9943, 0.954, 0.2847], ["Sn", 0.9958, 0.4762, 0.209], ["Sn", 0.4323, 0.1487, 0.6894], ["Sn", 0.5353, 0.9892, 0.4558], ["O", 0.3843, 0.3128, 0.1313], ["O", 0.8195, 0.5689, 0.5407], ["Sn", 0.4496, 0.6959, 0.5486], ["Zr", 0.3977, 0.1661, 0.2388], ["O", 0.9978, 0.7948, 0.3484], ["Sn", 0.5042, 0.8759, 0.7744], ["O", 0.5552, 0.7262, 0.7074], ["Sn", 0.4133, 0.3972, 0.486], ["O", 0.4295, 0.7132, 0.3555], ["O", 0.9775, 0.6585, 0.1604], ["O", 0.8705, 0.4496, 0.8885], ["Sn", 0.2463, 0.6337, 0.8813], ["O", 0.7632, 0.2969, 0.3922], ["O", 0.2037, 0.7008, 0.2617], ["Sn", 0.8121, 0.7477, 0.1339], ["O", 0.6777, 0.098, 0.9632], ["O", 0.0328, 0.3725, 0.0803], ["O", 0.1034, 0.2918, 0.7915], ["O", 0.5509, 0.0384, 0.7561], ["O", 0.811, 0.8031, 0.55], ["O", 0.0016, 0.3408, 0.3391], ["O", 0.5181, 0.1442, 0.5352], ["Sn", 0.6012, 0.7394, 0.3219], ["O", 0.1813, 0.8913, 0.5481], ["O", 0.8188, 0.6236, 0.0115], ["O", 0.3692, 0.3083, 0.6495], ["Sn", 0.281, 0.346, 0.8036], ["Sn", 0.888, 0.8753, 0.8451], ["Sn", 0.5068, 0.6928, 0.0149], ["O", 0.163, 0.1784, 0.0063], ["O", 0.7565, 0.9452, 0.7503], ["O", 0.833, 0.915, 0.206], ["O", 0.2671, 0.7578, 0.0094], ["O", 0.9194, 0.0304, 0.9391], ["O", 0.6223, 0.7295, 0.1459], ["O", 0.1919, 0.4592, 0.2357], ["O", 0.7847, 0.858, 0.9959], ["Sn", 0.0336, 0.1567, 0.8902]]}, "run_times": ["r²SCAN and HSE06 on the channel in our DFT code, 2 runs (3 to 12 atoms): 10 to 58 s each on 16 vCPUs (AMD EPYC).", "melt, quench and vibrations of the glass with PET-MAD, 6 runs (111 atoms): 1,731 to 2,697 s each on 4 vCPUs (AMD EPYC).", "r²SCAN relaxation of the glass in our DFT code, 6 runs (111 atoms): 116 to 517 s each on 16 vCPUs (AMD EPYC, Intel Xeon).", "levels of the glass in our DFT code, once with HSE06 and twice with dielectric-dependent PBE0, 6 runs (111 atoms): 345 to 764 s each on 16 vCPUs (AMD EPYC, Intel Xeon).", "melt and quench of the film with PET-MAD, 16 runs (141 atoms): 1,997 to 3,163 s each on 4 vCPUs (AMD EPYC).", "relaxation of the sheet on the film with PET-MAD and D3, 16 runs (177 atoms): 268 to 805 s each on 4 vCPUs (AMD EPYC, Intel Xeon).", "r²SCAN+rVV10 relaxation of the stack in our DFT code, 16 runs (177 atoms): 80 to 367 s each on 16 vCPUs (AMD EPYC, Intel Xeon)."]}